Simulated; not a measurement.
{"formula": "Ti3SnO8", "space_group": "P2", "property": "elastic stiffness", "method": {"name": "r²SCAN, from the stresses under strains of about 1% with the atoms relaxed, at 0 K", "program": "dft", "known_error": "In our tests of r²SCAN on semiconductors and insulators without moments, the bulk modulus was typically 6% from the measured one (167 crystals), and the shear modulus 4%, mostly too high (57)."}, "notes": ["The constants are the independent ones, in Voigt's notation, with x along a and y in the plane of a and b.", "The first three moduli are a polycrystal's, as Hill's means of Reuss's and Voigt's bounds, and they give the sound speeds and the Debye temperature. The hydrostatic bulk modulus is a single crystal's, in the limit of zero pressure. The minimum conductivity is Cahill's estimate of what vibrations alone would carry in the same solid fully disordered, at high temperature, and isn't the crystal's.", "An elastically stable crystal can still have unstable vibrations.", "The values leave out spin–orbit coupling.", "The remaining notes are on the crystal's structure and ground state.", "The gap in r²SCAN is typically 20 to 30% too narrow, by our tests."], "structure": {"cell": {"a": 4.599, "b": 5.589, "c": 4.97, "beta": 90.49}, "sites": [["Ti", "1a", 0, 0, 0], ["Ti", "1b", 0, 0.658, 0.5], ["Ti", "1c", 0.5, 0.5131, 0], ["Sn", "1d", 0.5, 0.1578, 0.5], ["O", "2e", 0.2188, 0.9296, 0.6772], ["O", "2e", 0.2324, 0.7054, 0.175], ["O", "2e", 0.2651, 0.2091, 0.155], ["O", "2e", 0.2694, 0.4453, 0.6739]], "relaxed_in": "r²SCAN", "starting_structure": "a calculated one from the Alexandria database"}, "values": {"bulk_modulus_GPa": 217, "shear_modulus_GPa": 92.2, "young_modulus_GPa": 242, "poisson_ratio": 0.31, "elastically_stable": true, "elastic_constants_GPa": {"C11": 321, "C12": 169, "C13": 175, "C22": 309, "C23": 136, "C33": 375, "C44": 88.8, "C55": 124, "C66": 83.0, "C15": -3.0, "C25": -9.7, "C35": 0.7, "C46": -6.1}, "density_g_per_cm3": 5.07, "hydrostatic_bulk_modulus_GPa": 217, "bulk_modulus_bounds_GPa": [217, 218], "shear_modulus_bounds_GPa": [90.2, 94.1], "universal_anisotropy_index": 0.22, "bulk_over_shear_modulus": 2.36, "young_moduli_along_x_y_z_GPa": [197, 213, 271], "linear_compressibilities_along_x_y_z_per_TPa": [1.39, 1.89, 1.33], "longitudinal_sound_speed_km_per_s": 8.19, "transverse_sound_speed_km_per_s": 4.26, "mean_sound_speed_km_per_s": 4.77, "debye_temperature_K": 646, "minimum_lattice_thermal_conductivity_W_per_m_K": 1.9}, "ground_state": {"method": "r²SCAN", "program": "dft", "energy_above_hull_meV_per_atom": 23, "magnetic_order": "none"}, "run_times": {"this_property": ["r²SCAN relaxation in a fixed cell for the elastic constants, 9 runs (12 atoms, 144 k-points): from 12 s (1 step) to 1.9 min (6 steps) on 4 vCPUs, summing to 8.3 min."]}}